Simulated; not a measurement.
{"material": "amorphous SiO₂/largely crystalline HfO₂ with an oxide layer of 50% Dy and 50% La, at 3.6×10¹⁴ cations/cm²", "family": "thinner and thicker dipole layers between amorphous silica and largely crystalline hafnia", "design": {"dopant": "La", "codopant": "Dy", "share": 50, "cations": 4}, "added_cations_1e14_per_cm2": {"Dy": 1.81, "La": 1.81}, "method": "Learned potentials made this structure. NEP89 quenched the two films, and PET-MAD relaxed them, and then, with every mass set to 25 u, melted the middle of the stack at 5000 K, held it at 3200 K for 4.5 ps, cooled it to 1400 K in 9 ps and then to 100 K, and relaxed it. r²SCAN in our DFT code at 500 eV (PAW, Γ point, dipole correction) then relaxed it for up to 12 steps, towards 0.12 eV/Å. Atoms tagged 0 stayed where the potentials put them, and those tagged 2 moved as one body. The undoped stacks' and crystalline oxides' values were calculated beforehand in our DFT code, with the same PAW files. A threshold shift is the vacuum step of a blank, which is the same stack with a layer of HfO₂, less this stack's. The learned potential is poor for open 4f shells, so it melted Y in place of Dy, and only the DFT relaxation tells the two apart. There Dy is trivalent, with its 4f electrons held in the core, so their levels are left out of the gap. The blank's layer has as many cations as this one. What HSE06 adds to the blank is taken from a blank with eight. No cell was tested for whether bonds still join the silica to the hafnia.", "check_against_measurements": "At this dose the method failed its check. With La, Al and Y, mean shifts from the blank were 0.165 V off, where predicting no shift gives 0.166, though the three came out in the measured order. From the stack with no layer, which wasn't the check's zero, they were 0.05 V off. The measured values were interpolated or scaled from other doses, and the other elements and quantities are unchecked at this one. Measured with Dy alone, in other stacks: about −0.25 V from a 1 nm cap, of which an unknown share reached the interface (Van Elshocht et al., Journal of Vacuum Science and Technology B 27, 209, 2009). Measured with La alone, in other stacks: −55 mV for each 10¹⁴/cm² (Suarez-Segovia et al., IEEE Electron Device Letters), and −0.35 V from a cap of unknown dose (Sato et al., VLSI Symposium 2008).", "limits": "There is no silicon channel, gate metal or fixed charge, and the layer was put at the interface by hand. The potentials have no explicit long-range electrostatics. PET-MAD's energies favour large dipoles more than r²SCAN's do, so it probably exaggerates differences between layers. The slab's free faces can set its gap. The melt's height is fixed by an assumed volume for each oxide, which the added thickness mostly repeats.", "note": "This is one small glass. Its step scatters from glass to glass by 0.6 to 1.2 V, depending on the layer, so only the mean of many is a prediction. A state's shares are as our DFT code divides it among the atoms, and another division would give other shares.", "caution": "Some of these results are doubtful; see the notes after them.", "zero_of_the_shifts": "The blank only adds HfO₂ to HfO₂, which should shift nothing, yet its vacuum step lies 0.21 ± 0.05 V from that of the stack with no layer, for an unknown cause. So the zero of these shifts is unsure by about that much, and those from the blank were mostly more negative than the measured ones.", "threshold_shift_of_all_cells_V": {"mean": -0.312, "standard_error": 0.072, "cells": 128, "mean_from_the_stack_with_no_layer": -0.099}, "r2SCAN": {"vacuum_step_hafnia_less_silica_eV": -1.147, "slab_gap_eV": 4.588, "highest_filled_state_shares": {"O": 0.94, "Si": 0.02, "Hf": 0.02, "La": 0.01, "Dy": 0.01}, "lowest_empty_state_shares": {"O": 0.4, "Si": 0.0, "Hf": 0.6, "La": 0.0, "Dy": 0.0}, "threshold_shift_V": -0.521, "largest_force_left_eV_per_angstrom": 0.106, "dopants": {"Dy": {"effective_coordination_number": 5.04, "oxygen_bond_angstrom": 2.233, "share_of_its_oxygens_on_Si": 0.64, "share_of_its_oxygens_on_Hf": 0.55}, "La": {"effective_coordination_number": 4.16, "oxygen_bond_angstrom": 2.351, "share_of_its_oxygens_on_Si": 0.56, "share_of_its_oxygens_on_Hf": 0.56}}, "Si_O_Si_bridges": 43, "oxygens_on_one_Si": 10, "O_O_bonds": 0}, "structure_from_the_learned_potentials": {"cell_angstrom": [10.5, 10.5, 28.0], "elements": "O O O Si O O Si O O Si Si Si O O Si Si O Si O Si O Si Si Si O O Si O Si O O O Si Si O O Si O O Si O O Si O O O O O O O O O O Si O Si Si O O Si O O O O O O O O Si O O O O O O O Hf Hf Hf Hf Hf Hf O Hf O Hf O O O O Hf O Hf O O O Hf O O Hf O O O O O O Hf Hf O O O O Hf Hf O O O O O O O O O O Hf O O O O O Hf Hf Hf Hf O Hf O Hf O O O O O Hf O O O La Dy Dy O O O La", "tags": "1001000010000011101111011111001000101000010000101111001100011000011101012112222121111112122211222211221111112121212121112122212122112222121212211111111111", "positions_angstrom": [[1.282, 0.255, 13.005], [1.394, 6.51, 7.523], [8.62, 4.161, 5.266], [0.538, 6.58, 11.245], [8.257, 10.079, 8.806], [5.277, 7.773, 5.738], [3.845, 8.242, 6.306], [9.301, 0.424, 6.704], [5.303, 8.318, 10.224], [4.896, 7.31, 9.016], [1.675, 0.043, 8.892], [8.517, 4.153, 8.394], [9.757, 8.275, 7.437], [2.667, 0.768, 7.855], [7.574, 0.639, 10.019], [4.379, 5.419, 14.271], [5.757, 2.259, 12.185], [6.628, 7.547, 6.592], [4.174, 6.145, 9.887], [2.595, 0.309, 12.054], [4.104, 2.132, 10.008], [7.392, 2.662, 12.215], [4.367, 3.67, 6.309], [6.52, 8.422, 11.312], [2.013, 8.948, 14.83], [9.714, 5.658, 11.688], [8.192, 5.608, 11.118], [0.78, 7.541, 12.481], [2.022, 5.938, 6.141], [6.277, 7.185, 8.159], [8.231, 1.668, 11.21], [3.202, 4.806, 6.174], [3.911, 0.792, 6.844], [8.727, 9.536, 7.355], [6.604, 1.916, 9.492], [3.847, 7.892, 7.91], [1.379, 10.432, 14.606], [3.892, 2.138, 5.886], [4.679, 3.568, 7.898], [0.535, 7.675, 8.244], [0.061, 2.708, 6.435], [7.445, 4.384, 11.957], [7.195, 4.681, 5.936], [7.486, 8.92, 6.524], [1.434, 8.998, 8.488], [0.747, 5.16, 5.424], [7.841, 2.686, 13.742], [3.81, 9.864, 6.063], [0.163, 7.14, 9.749], [7.087, 9.924, 10.978], [6.176, 8.34, 12.856], [3.158, 1.889, 12.356], [7.202, 4.192, 7.474], [10.064, 4.243, 6.086], [4.628, 4.516, 17.138], [3.523, 5.663, 11.314], [5.148, 2.332, 8.827], [7.341, 6.294, 5.875], [0.371, 0.977, 8.69], [4.31, 2.642, 11.512], [2.191, 0.096, 10.471], [2.702, 7.331, 5.551], [9.688, 4.899, 7.537], [8.979, 2.593, 8.511], [5.714, 4.137, 5.458], [1.913, 5.666, 11.126], [4.125, 4.196, 11.424], [8.208, 5.007, 9.655], [9.943, 1.676, 7.559], [3.976, 6.245, 12.807], [5.21, 1.019, 7.84], [3.805, 10.024, 12.768], [9.899, 0.957, 22.734], [2.561, 0.894, 15.335], [8.084, 1.631, 16.921], [1.149, 3.35, 20.718], [2.902, 4.767, 21.199], [1.149, 2.104, 22.306], [8.155, 7.349, 22.309], [9.908, 5.825, 17.26], [6.401, 4.768, 21.199], [8.137, 3.057, 18.448], [2.747, 2.034, 18.531], [8.118, 8.329, 18.605], [9.891, 5.836, 15.197], [3.008, 0.426, 17.352], [8.062, 6.865, 17.084], [8.161, 8.598, 20.726], [10.127, 2.009, 18.275], [1.151, 5.878, 20.919], [9.902, 10.013, 21.212], [1.153, 8.599, 20.726], [1.128, 3.298, 18.65], [9.926, 7.247, 18.759], [9.905, 8.645, 22.688], [2.901, 8.647, 22.682], [8.15, 2.102, 22.304], [2.899, 3.4, 22.674], [6.372, 7.194, 18.944], [6.311, 5.822, 17.439], [9.9, 3.398, 22.679], [4.65, 0.629, 20.915], [9.793, 9.756, 19.017], [4.672, 7.033, 17.084], [6.374, 9.748, 18.98], [5.821, 5.97, 14.872], [4.648, 8.366, 18.654], [2.93, 5.817, 17.349], [4.652, 5.882, 20.911], [1.194, 4.534, 17.102], [6.398, 3.398, 22.67], [1.147, 7.08, 16.919], [2.899, 10.015, 21.208], [6.396, 0.458, 17.139], [2.906, 6.204, 22.727], [6.432, 4.487, 19.019], [8.153, 0.625, 20.92], [9.827, 4.491, 18.989], [8.074, 9.59, 17.005], [2.92, 4.532, 19.069], [2.9, 0.959, 22.73], [8.024, 4.382, 16.905], [1.148, 0.627, 20.921], [4.648, 3.355, 20.716], [6.4, 10.016, 21.207], [4.558, 9.645, 17.067], [6.402, 6.205, 22.726], [2.847, 7.249, 18.813], [8.156, 3.35, 20.718], [8.153, 5.878, 20.915], [9.703, 0.33, 17.114], [4.656, 3.104, 18.536], [4.649, 2.105, 22.3], [4.654, 7.351, 22.305], [9.901, 6.203, 22.731], [9.902, 4.765, 21.204], [5.909, 0.21, 15.144], [1.152, 7.35, 22.31], [6.378, 1.98, 18.695], [6.403, 8.647, 22.679], [1.182, 10.012, 17.344], [4.652, 8.604, 20.723], [6.398, 0.958, 22.728], [1.13, 8.423, 18.605], [4.653, 1.758, 16.872], [4.454, 3.834, 14.175], [2.979, 9.764, 19.109], [7.951, 4.811, 14.503], [1.179, 7.002, 14.532], [4.51, 1.732, 14.483], [10.434, 0.255, 15.257], [7.5, 7.064, 11.1], [3.089, 5.965, 15.17], [4.763, 8.718, 14.464]]}, "structure_after_r2SCAN": {"cell_angstrom": [10.5, 10.5, 28.0], "elements": "O O O Si O O Si O O Si Si Si O O Si Si O Si O Si O Si Si Si O O Si O Si O O O Si Si O O Si O O Si O O Si O O O O O O O O O O Si O Si Si O O Si O O O O O O O O Si O O O O O O O Hf Hf Hf Hf Hf Hf O Hf O Hf O O O O Hf O Hf O O O Hf O O Hf O O O O O O Hf Hf O O O O Hf Hf O O O O O O O O O O Hf O O O O O Hf Hf Hf Hf O Hf O Hf O O O O O Hf O O O La Dy Dy O O O La", "tags": "1001000010000011101111011111001000101000010000101111001100011000011101012112222121111112122211222211221111112121212121112122212122112222121212211111111111", "positions_angstrom": [[0.905, 0.481, 12.824], [1.394, 6.51, 7.523], [8.62, 4.161, 5.266], [0.458, 6.542, 11.155], [8.257, 10.079, 8.806], [5.277, 7.773, 5.738], [3.845, 8.242, 6.306], [9.301, 0.424, 6.704], [5.27, 8.314, 10.229], [4.896, 7.31, 9.016], [1.675, 0.043, 8.892], [8.517, 4.153, 8.394], [9.757, 8.275, 7.437], [2.667, 0.768, 7.855], [7.55, 0.609, 10.03], [3.942, 5.496, 14.207], [5.617, 2.261, 12.14], [6.628, 7.547, 6.592], [4.114, 6.162, 9.838], [2.318, 0.449, 12.035], [4.052, 2.108, 9.956], [7.264, 2.632, 12.196], [4.367, 3.67, 6.309], [6.453, 8.413, 11.349], [1.319, 9.123, 14.683], [9.654, 5.629, 11.652], [8.129, 5.581, 11.096], [0.707, 7.599, 12.298], [2.022, 5.938, 6.141], [6.277, 7.185, 8.159], [8.159, 1.631, 11.246], [3.202, 4.806, 6.174], [3.911, 0.792, 6.844], [8.727, 9.536, 7.355], [6.592, 1.906, 9.498], [3.847, 7.892, 7.91], [0.806, 10.633, 14.433], [3.892, 2.138, 5.886], [4.679, 3.568, 7.898], [0.535, 7.675, 8.244], [0.061, 2.708, 6.435], [7.335, 4.341, 11.852], [7.195, 4.681, 5.936], [7.486, 8.92, 6.524], [1.434, 8.998, 8.488], [0.747, 5.16, 5.424], [7.64, 2.737, 13.733], [3.81, 9.864, 6.063], [0.064, 7.102, 9.682], [7.077, 9.877, 10.974], [6.012, 8.391, 12.868], [2.933, 2.022, 12.23], [7.202, 4.192, 7.474], [10.064, 4.243, 6.086], [3.997, 4.703, 16.958], [3.414, 5.663, 11.225], [5.148, 2.332, 8.827], [7.341, 6.294, 5.875], [0.371, 0.977, 8.69], [4.197, 2.669, 11.444], [2.131, 0.098, 10.46], [2.702, 7.331, 5.551], [9.688, 4.899, 7.537], [8.979, 2.593, 8.511], [5.714, 4.137, 5.458], [1.81, 5.61, 11.01], [4.085, 4.226, 11.33], [8.171, 5.061, 9.608], [9.943, 1.676, 7.559], [3.784, 6.289, 12.711], [5.21, 1.019, 7.84], [3.455, 10.22, 12.907], [9.256, 1.16, 22.522], [1.975, 1.084, 15.183], [7.456, 1.836, 16.776], [0.506, 3.553, 20.506], [2.259, 4.97, 20.987], [0.506, 2.308, 22.094], [7.512, 7.552, 22.097], [9.295, 6.03, 17.08], [5.758, 4.972, 20.986], [7.518, 3.26, 18.28], [2.12, 2.242, 18.317], [7.504, 8.524, 18.4], [9.308, 6.038, 15.022], [2.386, 0.617, 17.168], [7.453, 7.074, 16.884], [7.518, 8.802, 20.514], [9.521, 2.21, 18.055], [0.508, 6.081, 20.707], [9.259, 10.217, 21.0], [0.51, 8.802, 20.514], [0.502, 3.493, 18.441], [9.308, 7.453, 18.565], [9.262, 8.849, 22.476], [2.258, 8.851, 22.47], [7.507, 2.306, 22.092], [2.256, 3.603, 22.462], [5.741, 7.401, 18.715], [5.698, 6.02, 17.213], [9.257, 3.602, 22.467], [4.007, 0.832, 20.703], [9.163, 9.964, 18.805], [4.031, 7.236, 16.871], [5.749, 9.944, 18.796], [5.321, 6.107, 14.902], [4.012, 8.551, 18.45], [2.309, 5.997, 17.178], [4.009, 6.085, 20.699], [0.575, 4.728, 16.894], [5.755, 3.602, 22.458], [0.556, 7.267, 16.743], [2.256, 10.219, 20.996], [5.8, 0.654, 17.031], [2.262, 6.408, 22.515], [5.808, 4.684, 18.805], [7.51, 0.829, 20.708], [9.208, 4.694, 18.796], [7.472, 9.79, 16.813], [2.282, 4.735, 18.868], [2.257, 1.162, 22.518], [7.446, 4.584, 16.741], [0.505, 0.83, 20.709], [4.005, 3.558, 20.503], [5.757, 10.22, 20.995], [3.94, 9.836, 16.873], [5.759, 6.408, 22.514], [2.228, 7.44, 18.634], [7.513, 3.553, 20.506], [7.51, 6.082, 20.703], [9.09, 0.544, 16.889], [4.036, 3.298, 18.348], [4.006, 2.308, 22.088], [4.011, 7.555, 22.093], [9.258, 6.407, 22.519], [9.259, 4.968, 20.991], [5.435, 0.345, 15.036], [0.509, 7.554, 22.098], [5.756, 2.187, 18.553], [5.76, 8.85, 22.467], [0.552, 10.214, 17.146], [4.008, 8.807, 20.511], [5.755, 1.162, 22.516], [0.51, 8.625, 18.399], [4.063, 1.928, 16.71], [4.145, 3.924, 14.088], [2.342, 9.956, 18.902], [7.445, 4.89, 14.377], [0.655, 7.132, 14.389], [3.987, 1.795, 14.394], [9.849, 0.521, 15.028], [7.407, 7.024, 11.198], [2.562, 6.036, 14.962], [4.484, 8.783, 14.415]]}, "notes_on_the_results": {"known_limit": "Where our DFT code holds a lanthanide's 4f shell in the core, it uses pslibrary's PAW files with an added f projector. That projector was set by agreement with VASP, so a repeat in VASP isn't wholly independent. "}, "run_times": ["melt and quench of 2 cells with the learned potential PET-MAD, 64 runs (154 atoms): 1,974 to 5,751 s each on 4 vCPUs (AMD EPYC, Intel Xeon).", "r²SCAN relaxation in our DFT code, 128 runs (154 atoms): 101 to 719 s each on 16 vCPUs (AMD EPYC, Intel Xeon).", "HSE06 single point in our DFT code, 4 runs (154 atoms): 476 to 935 s each on 16 vCPUs (AMD EPYC, Intel Xeon)."]}